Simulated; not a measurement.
{"formula": "TiMnFe", "space_group": "Imma", "property": "electric field gradients and quadrupole couplings", "method": {"name": "r²SCAN", "program": "dft", "known_error": "In our tests on 74 crystals, none a known magnet or with a U, 83 quadrupole couplings lay typically 10% from the measured ones, but small ones can be far off, and in four salts with nearly degenerate d orbitals Fe's Mössbauer splittings were mostly 1.6 to 3 times too large."}, "notes": ["The gradients are for atoms at rest. Vzz is the tensor's principal value of largest size. A coupling is the size of eQVzz/h, for the isotope's tabulated quadrupole moment Q (Stone, IAEA, INDC(NDS)-0833, 2021).", "The gradients are those of the magnetic state, whose order, uneven filling of the orbitals or slight distortion can give a site a gradient or an asymmetry that the structure's symmetry forbids. Where it makes a site's atoms differ, the largest is given. An NQR line leaves out the hyperfine field of that order, which would split it.", "The remaining notes are on the crystal's structure and ground state.", "r²SCAN puts the magnetic metals Cr, Fe and Co too low in energy beside many of their compounds, so one that has been made can seem unstable, most of all where that element is among its competing phases.", "r²SCAN can give a metal moments that are too large, or that the real one lacks, and can choose the wrong order."], "caution": "Some of these results are doubtful; see the notes after them.", "values": {"sites": {"Ti": {"Vzz_1e21_V_per_m2": 0.83, "asymmetry": 0.91, "isotope": "49Ti", "quadrupole_coupling_size_MHz": 4.93, "highest_NQR_line_MHz": 0.963}, "Mn": {"Vzz_1e21_V_per_m2": -4.32, "asymmetry": 0.03, "Vzz_axis": "at 35° to its shortest bond (to Fe)", "isotope": "55Mn", "quadrupole_coupling_size_MHz": 34.5, "highest_NQR_line_MHz": 10.3}, "Fe": {"Vzz_1e21_V_per_m2": -5.3, "asymmetry": 0.16}}}, "structure": {"cell": {"a": 4.967, "b": 4.763, "c": 6.823}, "sites": [["Ti", "4e", 0, 0.25, 0.6257], ["Mn", "4c", 0.25, 0.25, 0.25], ["Fe", "4a", 0, 0, 0]], "relaxed_in": "r²SCAN", "starting_structure": "a calculated one from the Alexandria database"}, "ground_state": {"method": "r²SCAN", "program": "dft", "energy_above_hull_meV_per_atom": 23, "magnetic_order": "ferrimagnetic"}, "notes_on_the_results": {"notes": ["Among the atoms of Mn, Vzz lies along 2 different directions.", "By Löwdin's projections, Mn's d orbitals hold 5.87 electrons, and dxy + dx²−y² − (dxz + dyz)/2 − dz² is −0.09, with z along the axis of Vzz. These counts move charge from anions to cations, so they compare only between sites with like neighbours, and to about 0.03 electron. A positive imbalance makes Vzz more positive, but uneven p orbitals, which aren't counted, often outweigh it.", "At Ti and Fe, a coarser mesh of k-points may change the gradient by up to a quarter, or by 0.04 × 10²¹ V/m² where it is small.", "Where the asymmetry is near 1, Vzz's sign and axis say little."]}, "run_times": {"this_property": ["r²SCAN single point with electric field gradients, 2 runs (6 atoms, spin-polarised): 43 s (2,400 k-points) and 77 s (17×17×17 k-mesh) on 16 vCPUs (AMD EPYC).", "r²SCAN single point (6 atoms, 1,152 k-points, spin-polarised): 89 s on 4 vCPUs (AMD EPYC).", "Together these used 38 vCPU-minutes."]}}